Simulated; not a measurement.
{"formula": "Y6CoPd2", "space_group": "P2_1/c", "property": "Bader charges", "method": {"name": "r²SCAN, with Bader's analysis of the density", "program": "our DFT code", "known_error": "In our tests on over 100 crystals, our DFT code's and VASP's mean charges of an element differed by 0.01 e in the median, and by about 0.3 e at most, in perchlorates, where our DFT code's match a calculation with all the electrons."}, "notes": ["Sites are numbered by element in the order of the structure's list, and are given only where an element's atoms differ by 0.05 e or more.", "A Bader charge is not an oxidation state: in a salt it's usually smaller, and in an alloy it also counts how the atoms share the space.", "Our own script averages the atoms' charges, and gives any maximum of the density on a bond between two like atoms of a non-metal or metalloid to those atoms.", "Electrons between the atoms, as in an electride, count as an atom's unless the density has a maximum there.", "The remaining notes are on the crystal's structure and ground state.", "r²SCAN puts the magnetic metals Cr, Fe and Co too low in energy beside many of their compounds, so one that has been made can seem unstable, most of all where that element is among its competing phases."], "structure": {"cell": {"a": 6.552, "b": 7.268, "c": 11.815, "beta": 123.08}, "sites": [["Y", "4e", 0.1088, 0.1829, 0.4354], ["Y", "4e", 0.2666, 0.6764, 0.4336], ["Y", "4e", 0.3911, 0.0362, 0.2485], ["Co", "2a", 0, 0, 0], ["Pd", "4e", 0.1932, 0.1132, 0.7471]], "relaxed_in": "r²SCAN", "starting_structure": "a calculated one from the Alexandria database"}, "values": {"mean_charges_e": {"Y": 1.2, "Co": -2.3, "Pd": -2.46}, "charges_of_unlike_sites_e": {"Y1": 1.14, "Y2": 1.22, "Y3": 1.25}, "mean_basin_volumes_Å3": {"Y": 21.9, "Co": 29.3, "Pd": 37.6}}, "ground_state": {"method": "r²SCAN", "program": "our DFT code", "energy_above_hull_meV_per_atom": 48, "magnetic_order": "none"}, "run_times": {"this_property": ["Our DFT code, r²SCAN single point with Bader charges (18 atoms, 200 k-points): 40 s on 16 vCPUs (Intel Xeon)."]}}